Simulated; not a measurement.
{"formula": "Dy3GaS6", "space_group": "Cmc2_1", "property": "surface energy and band edges", "of": {"face": "(2 2 1)", "terminations": ["2 S, with S at 0.29 Å beneath it as cut", "S, with S at 0.34 Å, S at 0.65 Å and S at 0.76 Å beneath it as cut"]}, "method": {"name": "r²SCAN on a slab", "program": "our DFT code"}, "notes": ["The cut breaks 10.7 Dy–S (2.67 to 3.02 Å) and 0.8 Ga–S (2.28 Å) bonds per nm², for the two new faces together.", "The slab's two sides differ, so its energy and stress are their means, and any pair of numbers is in the order of the terminations.", "The slab is bare and stoichiometric. A learned potential (PET-OMat) chose its cut.", "The remaining notes are on the crystal's structure and ground state.", "Dy is calculated as trivalent, with its 4f electrons held in the core, so their moment and levels are left out. Its PAW file is pslibrary's, regenerated with an added f projector that was set by agreement with VASP.", "The gap in r²SCAN is usually too narrow, but the 4f levels that are left out, above all Pr's and Tb's, can really lie inside a wide gap, and make the real one narrower still."], "caution": "Some of these results are doubtful; see the notes after them.", "structure": {"cell": {"a": 10.668, "b": 13.246, "c": 6.44}, "sites": [["Dy", "4a", 0, 0.0981, 0], ["Dy", "8b", 0.1847, 0.4005, 0.0896], ["Ga", "4a", 0, 0.2992, 0.626], ["S", "4a", 0, 0.2825, 0.2764], ["S", "4a", 0, 0.4593, 0.7704], ["S", "8b", 0.1626, 0.0303, 0.2937], ["S", "8b", 0.1653, 0.2331, 0.8041]], "relaxed_in": "r²SCAN", "starting_structure": "a calculated one from the Materials Project", "slab": {"atoms": 100, "thickness_A": 17.5, "surface_cell": {"a": 8.5, "b": 15.43, "gamma": 83.3}}}, "values": {"mean_surface_energy_J_per_m2": null, "ionisation_energy_eV": null, "electron_affinity_eV": null}, "ground_state": {"method": "r²SCAN", "program": "our DFT code", "energy_above_hull_meV_per_atom": 0, "magnetic_order_without_4f_moments": "none"}, "notes_on_the_results": {"notes": ["As cut, the slab has an electric field inside, from a polar cut or from charge that passes between its sides, and it wasn't relaxed. Another termination of this face needn't have one. Such a field tilts a slab's levels, and makes its energy depend on its thickness. So its figures are unreliable, and none is given as a value."], "on_the_method": {"known_error": "None applies, since it gives no value."}}, "run_times": {"this_property": ["The learned potential PET-OMat, first guess at the structure, which DFT may not use (20 atoms): 9 s on 4 vCPUs (AMD EPYC).", "The learned potential PET-OMat, screening and relaxations of candidate slabs, 4 runs (at most 128 atoms): from 52 s (1 face) to 7.1 min (13 faces) on 16 vCPUs, summing to 13 min.", "Our DFT code, r²SCAN relaxation in a fixed cell, 6 runs (6 k-points, cell with vacuum): from 19 s (40 atoms, 5 steps) to 47 s (60 atoms, 7 steps) on 16 vCPUs (AMD EPYC), summing to 3.0 min.", "Our DFT code, r²SCAN single point, 12 runs: from 19 s (40 atoms, 12 k-points, cell with vacuum) to 7.3 min (200 atoms, 4 k-points, cell with vacuum) on 16 vCPUs (AMD EPYC), summing to 24 min.", "Our DFT code, r²SCAN single point, 8 runs: from 23 s (20 atoms, 24 k-points) to 59 s (40 atoms, 8 k-points, cell with vacuum) on 4 vCPUs (AMD EPYC), summing to 5.0 min.", "Our DFT code, r²SCAN single point (200 atoms, 16 k-points, cell with vacuum): 17 min on 32 vCPUs (Intel Xeon).", "Our DFT code, r²SCAN single point with band energies, 3 runs (60 atoms, cell with vacuum): from 68 s to 95 s (both of those: 12 k-points, bands at 16 k-points) on 16 vCPUs (AMD EPYC), summing to 4.0 min.", "Our DFT code, r²SCAN single point with band energies, 2 runs (20 atoms, bands at 1 k-point): 18 s (16 k-points) and 26 s (36 k-points) on 4 vCPUs (AMD EPYC).", "Our DFT code, HSE06 single point with band energies (20 atoms, 36 k-points, bands at 3 k-points): 5.3 min on 16 vCPUs (AMD EPYC).", "Our DFT code, HSE06 single point, 3 runs (40 atoms, 4 k-points, cell with vacuum): 11 to 15 min each on 16 vCPUs (AMD EPYC), summing to 38 min.", "Together these used 33 vCPU-hours.", "These runs were for 6 cuts of its faces together."]}}